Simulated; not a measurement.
{"formula": "Ag3CuS2", "space_group": "P1", "property": "elastic stiffness", "method": {"name": "r²SCAN, from the stresses under strains of about 1% with the atoms relaxed, at 0 K", "program": "dft", "known_error": "In our tests of r²SCAN on semiconductors and insulators without moments, the bulk modulus was typically 6% from the measured one (167 crystals), and the shear modulus 4%, mostly too high (57)."}, "notes": ["The constants are the independent ones, in Voigt's notation, with x along a and y in the plane of a and b.", "The first three moduli are a polycrystal's, as Hill's means of Reuss's and Voigt's bounds, and they give the sound speeds and the Debye temperature. The hydrostatic bulk modulus is a single crystal's, in the limit of zero pressure. The minimum conductivity is Cahill's estimate of what vibrations alone would carry in the same solid fully disordered, at high temperature, and isn't the crystal's.", "An elastically stable crystal can still have unstable vibrations.", "The remaining notes are on the crystal's structure and ground state.", "r²SCAN puts Cu's and Ag's filled d levels too high, so such a compound's gap is typically 0.6 to 1.1 eV too narrow, and can close."], "caution": "Some of these results are doubtful; see the notes after them.", "structure": {"cell": {"a": 4.632, "b": 4.534, "c": 6.257, "alpha": 82.75, "beta": 88.94, "gamma": 74.17}, "sites": [["Ag", "1a", 0, 0, 0], ["Ag", "1a", 0.2125, 0.4953, 0.3702], ["Ag", "1a", 0.6902, 0.9573, 0.601], ["Cu", "1a", 0.5196, 0.5183, 0.9862], ["S", "1a", 0.2636, 0.753, 0.7049], ["S", "1a", 0.7805, 0.3172, 0.2732]], "relaxed_in": "r²SCAN", "starting_structure": "a calculated one from the Alexandria database"}, "values": {"bulk_modulus_GPa": 39.4, "shear_modulus_GPa": 8.2, "young_modulus_GPa": 23.0, "poisson_ratio": 0.4, "elastically_stable": true, "elastic_constants_GPa": {"C11": 86.9, "C12": 43.5, "C13": 67.6, "C22": 37.0, "C23": 45.0, "C33": 87.8, "C44": 13.4, "C55": 12.8, "C66": 9.9, "C14": 2.6, "C15": 5.2, "C16": -6.3, "C24": 4.2, "C25": 2.6, "C26": -8.7, "C34": 2.9, "C35": 8.9, "C36": -5.4, "C45": -8.8, "C46": 2.0, "C56": -1.9}, "density_g_per_cm3": 5.98, "hydrostatic_bulk_modulus_GPa": 20.5, "bulk_modulus_bounds_GPa": [20.5, 58.2], "shear_modulus_bounds_GPa": [5.5, 10.9], "universal_anisotropy_index": 6.8, "bulk_over_shear_modulus": 4.79, "young_moduli_along_x_y_z_GPa": [28.1, 7.4, 22.6], "linear_compressibilities_along_x_y_z_per_TPa": [-7.82, 66.6, -9.77], "longitudinal_sound_speed_km_per_s": 2.9, "transverse_sound_speed_km_per_s": 1.17, "mean_sound_speed_km_per_s": 1.33, "debye_temperature_K": 143, "minimum_lattice_thermal_conductivity_W_per_m_K": 0.38}, "measured": ["Measured on Ag3CuS2 (jalpaite, I41/amd): density 6.82 g/cm³ (measured density).", "Measured on Ag3CuS2 (jalpaite, I41/amd): density 6.78 g/cm³ (X-ray density).", "Measured on Ag3CuS2 (jalpaite, I41/amd): density 6.76 g/cm³."], "ground_state": {"method": "r²SCAN", "program": "dft", "energy_above_hull_meV_per_atom": 32, "magnetic_order": "none"}, "notes_on_the_results": {"notes": ["The crystal is so anisotropic that its polycrystal's moduli are only a rough guide.", "The remaining notes are on the crystal's structure and ground state.", "Another structure of this formula, one from the Materials Project in space group I4_1/a, lies 20 meV per atom below the crystal."]}, "run_times": {"this_property": ["r²SCAN relaxation in a fixed cell for the elastic constants, 13 runs (6 atoms, 432 k-points): from 23 s (3 steps) to 57 s (4 steps) on 16 vCPUs (Intel Xeon), summing to 8.7 min."]}}